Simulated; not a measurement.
{"formula": "Y3Ir7Si4", "space_group": "C2/m", "property": "orbital make-up of the electronic states", "method": {"name": "r²SCAN, with Löwdin's projections of the states", "program": "our DFT code", "known_error": "In our tests on 61 crystals, our DFT code and VASP agreed within 0.05 eV on a centre and 1 point on a share nine times in ten, but another choice of orbitals often changes a share by 10 to 60% of itself, and typically moves a centre by 0.1 eV, or by 0.3 for an early metal's d and 0.7 for a metal's p."}, "notes": ["Our DFT code projects the states on free atoms' orbitals, made orthogonal by Löwdin's method, and our own script averages over energy, so counts and shares are approximate.", "A shell's centre is the mean energy of the middle 80% of its filled states, over all its element's atoms, and its marks are the means around their 10% and 90% points. Its count includes its share of the bonds, so a formally empty shell has one too.", "Energies are from the Fermi level, and states are counted down to −12 eV, or −17 for Y 4d and Si 3p. A shell may have gaps between its marks, so its centre is a mean and needn't be a level. Weight in a distant band can pull a mark far out, and the centre too.", "Densities of states are of both spins, and are converged to about 5%, except beside narrow peaks and in dips. Those at the Fermi level are averaged over about 0.1 eV, so beside a steep edge they take in its tail.", "The rest of the states lies in shells that aren't named, such as most elements' outer s, or in no orbital, as between the atoms. Most metals' empty p shells aren't projected on, so their neighbours' counts and shares take in part of that weight.", "The d shell of Y is wide enough to take in part of the neighbours' states, so its weight in the filled states and at the Fermi level can be too high.", "These states are calculated without spin–orbit coupling, which would split Ir 5d."], "structure": {"cell": {"a": 14.998, "b": 4.002, "c": 9.182, "beta": 124.49}, "sites": [["Y", "2a", 0, 0, 0], ["Y", "4i", 0.3273, 0, 0.3308], ["Ir", "2c", 0, 0, 0.5], ["Ir", "4i", 0.1629, 0, 0.4214], ["Ir", "4i", 0.3057, 0, 0.9548], ["Ir", "4i", 0.4953, 0, 0.7258], ["Si", "4i", 0.1139, 0, 0.834], ["Si", "4i", 0.3325, 0, 0.7193]], "relaxed_in": "r²SCAN", "starting_structure": "a calculated one from the Alexandria database"}, "values": {"filled_shells": {"Y 4d": {"electrons_per_atom": 2.2, "centre_eV": -3.16, "lower_mark_eV": -7.7, "upper_mark_eV": -0.6}, "Ir 5d": {"electrons_per_atom": 8.1, "centre_eV": -3.09, "lower_mark_eV": -5.5, "upper_mark_eV": -1.0}, "Si 3p": {"electrons_per_atom": 2.8, "centre_eV": -4.35, "lower_mark_eV": -6.5, "upper_mark_eV": -1.3}}, "states_at_the_fermi_level_per_eV_per_atom": 0.33, "mean_states_per_eV_per_atom_in_ranges_from_the_fermi_level": {"−1.5 to 0 eV": 0.7, "−0.3 to 0 eV": 0.31, "0 to 0.3 eV": 0.34, "0 to 1.5 eV": 0.4}, "shares_at_the_fermi_level_percent": {"Ir 5d": 47, "Y 4d": 21, "Si 3p": 18, "the rest": 14}, "states_at_the_fermi_level_per_eV_per_atom_of_its_element": {"Y 4d": 0.33, "Ir 5d": 0.32, "Si 3p": 0.21}}, "ground_state": {"method": "r²SCAN", "program": "our DFT code", "energy_above_hull_meV_per_atom": 67, "magnetic_order": "none"}, "notes_on_the_results": {"notes": ["Within 1.5 eV of the Fermi level the density of states, per eV and atom and averaged over about 0.1 eV, is highest (1.13) at the lower end of that range. Within 1.5 eV of the Fermi level it is lowest (0.30) at −0.10 eV."]}, "run_times": {"this_property": ["Our DFT code, r²SCAN single point with density of states (14 atoms, 10×10×10 k-mesh, 18×18×18 k-mesh for the density of states): 11 min on 16 vCPUs (AMD EPYC)."]}}